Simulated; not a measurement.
{"formula": "NaCaFeF6", "space_group": "P321", "property": "electric field gradients and quadrupole couplings", "method": {"name": "r²SCAN+U (U = 2.5 eV on Fe)", "program": "dft", "known_error": "In our tests on 74 crystals, none a known magnet or with a U, 83 quadrupole couplings lay typically 10% from the measured ones, but small ones can be far off, and in four salts with nearly degenerate d orbitals Fe's Mössbauer splittings were mostly 1.6 to 3 times too large."}, "notes": ["The gradients are for atoms at rest. Vzz is the tensor's principal value of largest size. A coupling is the size of eQVzz/h, for the isotope's tabulated quadrupole moment Q (Stone, IAEA, INDC(NDS)-0833, 2021). A site's number counts its element's sites in the structure's order.", "The gradients are those of the magnetic state, whose order, uneven filling of the orbitals or slight distortion can give a site a gradient or an asymmetry that the structure's symmetry forbids. Where it makes a site's atoms differ, the largest is given. An NQR line leaves out the hyperfine field of that order, which would split it.", "The remaining notes are on the crystal's structure and ground state.", "In our tests on five chlorides and bromides, the gap in r²SCAN with a U was up to 1.5 eV too narrow. We have tested no fluoride, whose gap may be several eV too narrow.", "r²SCAN+U can choose the wrong magnetic order, or give one to a crystal that really has none."], "caution": "The crystal's structure or ground state is in some doubt; see the notes after the results.", "structure": {"cell": {"a": 9.135, "c": 5.133}, "sites": [["Na", "3e", 0.2887, 0, 0], ["Ca", "3f", 0.6289, 0, 0.5], ["Fe", "1b", 0, 0, 0.5], ["Fe", "2d", "1/3", "2/3", -0.0032], ["F", "6g", 0.0846, 0.8812, 0.2898], ["F", "6g", 0.1335, 0.5482, 0.2148], ["F", "6g", 0.2235, 0.7569, 0.7781]], "relaxed_in": "r²SCAN+U (U = 2.5 eV on Fe)", "starting_structure": "a guess, made by putting other elements into another crystal's structure, and relaxing or resizing it with learned potentials"}, "values": {"sites": {"Na": {"Vzz_1e21_V_per_m2": -0.44, "asymmetry": 0.7, "Vzz_axis": "at 38° to its shortest bond (to F)", "isotope": "23Na", "quadrupole_coupling_size_MHz": 1.11, "highest_NQR_line_MHz": 0.601}, "Ca": {"Vzz_1e21_V_per_m2": -0.81, "asymmetry": 0.52, "isotope": "43Ca", "quadrupole_coupling_size_MHz": 0.801, "highest_NQR_line_MHz": 0.167}, "Fe1": {"Vzz_1e21_V_per_m2": 1.18, "asymmetry": 0.0}, "Fe2": {"Vzz_1e21_V_per_m2": -0.198, "asymmetry": 0.0}, "F1": {"Vzz_1e21_V_per_m2": 5.87, "asymmetry": 0.25}, "F2": {"Vzz_1e21_V_per_m2": 6.49, "asymmetry": 0.29}, "F3": {"Vzz_1e21_V_per_m2": 6.24, "asymmetry": 0.28}}}, "ground_state": {"method": "r²SCAN+U", "program": "dft", "energy_above_hull_meV_per_atom": 4, "magnetic_order": "ferromagnetic", "kind_of_order_is_decided_in_this_method": false}, "notes_on_the_results": {"notes": ["The remaining notes are on the crystal's structure and ground state.", "The magnetic order is undecided, since the lowest states are too close to rank with confidence."]}, "run_times": {"this_property": ["r²SCAN+U single point with electric field gradients (27 atoms, 128 k-points, spin-polarised): 70 s on 16 vCPUs (Intel Xeon)."]}}